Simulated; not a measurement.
{"formula": "Mn3Fe2Sn(PO4)6", "space_group": "P1", "property": "effective masses", "method": {"name": "r²SCAN+U without spin–orbit coupling or phonons, as the bare bands' conductivity masses, averaged over each edge's carriers at 300 K", "program": "The DFT code and BoltzTraP2 26.3.1"}, "notes": ["A carrier's mass is the harmonic mean over directions.", "The distance to the next band is the least at one k-point, among the states within 0.1 eV of the edge.", "A density-of-states mass is that of one band with both spins which would hold as many carriers.", "The moments are held in their order, which a real crystal may have lost at 300 K. Another order, even of nearly the same energy, can halve or double a heavy mass.", "Values are capped at 50 mₑ. A heavier mass is only rough, and the interpolation's noise can make it far too light.", "These masses can depend strongly on the U, and with the same U two codes differed by a quarter in one of our tests. Real carriers in such a crystal may hop as small polarons, which are left out.", "Coordinates of k are in the reciprocal axes of the conventional cell.", "The remaining notes are on the crystal's structure and ground state.", "In our tests on oxides, the gap in r²SCAN with a U missed measured ones by 0.5 eV on average, and was about as often too wide as too narrow.", "r²SCAN+U can choose the wrong magnetic order, or give one to a crystal that really has none.", "With a U, an order of the d orbitals can distort a crystal far more than it really does."], "caution": "Some of these results are doubtful; see the notes after them.", "structure": {"cell": {"a": 8.415, "b": 8.421, "c": 8.567, "alpha": 118.83, "beta": 91.11, "gamma": 119.28}, "sites": [["Mn", "1a", 0, 0, 0], ["Mn", "1a", 0.2066, 0.5685, 0.7865], ["Mn", "1a", 0.4878, 0.9919, 0.5016], ["Fe", "1a", 0.3553, 0.2852, 0.6463], ["Fe", "1a", 0.8517, 0.2703, 0.1368], ["Sn", "1a", 0.708, 0.5683, 0.2863], ["P", "1a", 0.1024, 0.779, 0.5989], ["P", "1a", 0.3007, 0.4837, 0.0912], ["P", "1a", 0.3891, 0.065, 0.1806], ["P", "1a", 0.5964, 0.7832, 0.6908], ["P", "1a", 0.8154, 0.5042, 0.8973], ["P", "1a", 0.8917, 0.0899, 0.4058], ["O", "1a", 0.0303, 0.8888, 0.742], ["O", "1a", 0.0938, 0.2675, 0.5678], ["O", "1a", 0.1045, 0.2952, 0.0673], ["O", "1a", 0.1674, 0.6575, 0.639], ["O", "1a", 0.2423, 0.1096, 0.1489], ["O", "1a", 0.2662, 0.959, 0.5805], ["O", "1a", 0.2836, 0.4568, 0.897], ["O", "1a", 0.3394, 0.6947, 0.2505], ["O", "1a", 0.346, 0.845, 0.0178], ["O", "1a", 0.4041, 0.0932, 0.3733], ["O", "1a", 0.4316, 0.6047, 0.7117], ["O", "1a", 0.4618, 0.451, 0.1122], ["O", "1a", 0.54, 0.9124, 0.6589], ["O", "1a", 0.5915, 0.2435, 0.1983], ["O", "1a", 0.6173, 0.3444, 0.743], ["O", "1a", 0.6423, 0.6481, 0.526], ["O", "1a", 0.7324, 0.1038, 0.474], ["O", "1a", 0.7629, 0.9519, 0.8809], ["O", "1a", 0.8007, 0.4548, 0.0533], ["O", "1a", 0.8674, 0.8738, 0.3465], ["O", "1a", 0.8712, 0.7364, 0.9847], ["O", "1a", 0.9038, 0.1278, 0.2485], ["O", "1a", 0.9424, 0.5938, 0.3997], ["O", "1a", 0.9697, 0.4713, 0.8256]], "relaxed_in": "r²SCAN+U (U = 1.7 eV on Mn and 2.5 eV on Fe)", "starting_structure": "a calculated one from the Alexandria database"}, "values": {"electron_mass_mₑ": 5.6, "electron_masses_by_direction_mₑ": {"at 23° from the normal to the bc plane": 4.2, "at 9° from [1−1−1]": 5.6, "at 18° from [01−1]": 8.6}, "electron_density_of_states_mass_mₑ": 2.5, "effective_density_of_conduction_states_at_300_K_per_cm3": 1e+20, "conduction_bottom_at": "zone-boundary point k = (0, 0.5, 0)", "distance_to_the_next_conduction_band_of_its_spin_eV": 0.18, "distance_to_the_conduction_bottom_of_the_other_spin_eV": 0.56, "hole_mass_mₑ": "over 50", "hole_masses_by_direction_mₑ": {"at 13° from [1−10]": "over 50", "at 12° from [110]": "over 50", "at 14° from the normal to the ab plane": "over 50"}, "hole_density_of_states_mass_mₑ": 17, "effective_density_of_valence_states_at_300_K_per_cm3": 1.8e+21, "valence_top_at": "zone-boundary point k = (0, 0.5, 0)", "distance_to_the_next_valence_band_of_its_spin_eV": 0.07, "distance_to_the_valence_top_of_the_other_spin_eV": 0.01}, "ground_state": {"method": "r²SCAN+U", "program": "dft", "energy_above_hull_meV_per_atom": 70, "magnetic_order": "ferrimagnetic", "kind_of_order_is_decided_in_this_method": false}, "notes_on_the_results": {"notes": ["Holes, whose edge lies at the zone-boundary point k = (0, 0.5, 0): 110 mₑ at 13° from [1−10], 160 at 12° from [110] and 170 at 14° from the normal to the ab plane, with a harmonic mean of 140. Their density-of-states mass, that of one band with both spins which would hold as many carriers as all their valleys do, is 17.4 mₑ. At the edge's own wavevector, the next band of its spin lies 1.24 eV lower. Among the states within 0.1 eV of the edge, that vertical distance falls to about 0.07 eV. The other spin's edge lies about 0.01 eV lower.", "The gap of these bands, 0.63 eV, is well under HSE06's, 1.21, but HSE06 can overstate the gaps of such compounds, so either may be the nearer.", "The remaining notes are on the crystal's structure and ground state.", "The crystal's relaxation began in space group R3 with 36 atoms in the primitive cell, and didn't keep that symmetry.", "The magnetic order is undecided, since the lowest states are too close to rank with confidence."], "on_the_method": {"known_error": "We have no test on magnets or on bands as narrow as its electrons' and holes', whose masses depend strongly on the functional and the U, and whose real carriers often hop as small polarons."}}, "run_times": {"this_property": ["r²SCAN+U single point with band energies, 4 runs (36 atoms, 120 k-points, spin-polarised): from 2.6 min (bands at 63 k-points) to 7.4 min (bands at 320 k-points) on 16 vCPUs (AMD EPYC), summing to 22 min.", "BoltzTraP2, band interpolation and Boltzmann transport (36 atoms, 6 bands, 320 irreducible k-points): 3 s on 4 vCPUs (AMD EPYC).", "Together these used 5.8 vCPU-hours."]}}